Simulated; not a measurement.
{"formula": "YGe2TaO8", "space_group": "I-4m2", "property": "effective masses", "method": {"name": "r²SCAN without spin–orbit coupling or phonons, as the bare bands' conductivity masses, averaged over each edge's carriers at 300 K", "program": "The DFT code and BoltzTraP2 26.3.1", "known_error": "We have no test on bands as narrow as its holes', whose masses depend strongly on the functional, and whose real carriers often hop as small polarons, while in our tests the electrons' masses of 12 semiconductors were 8% off HSE06's."}, "notes": ["A carrier's mass is the harmonic mean over directions.", "The distance to the next band is the least at one k-point, among the states within 0.1 eV of the edge.", "Spin–orbit coupling on its heavy atoms can change the masses markedly.", "Coordinates of k are in the reciprocal axes of the conventional cell.", "The remaining notes are on the crystal's structure and ground state.", "In a wide-gap oxide of Ti, V, Nb, Ta, Mo or W, the gap in r²SCAN is typically 0 to 15% below the measured edge of absorption, by our tests."], "structure": {"cell": {"a": 6.77, "c": 6.211}, "sites": [["Y", "2a", 0, 0, 0], ["Ge", "2b", 0, 0, 0.5], ["Ge", "2c", 0, 0.5, 0.25], ["Ta", "2d", 0, 0.5, 0.75], ["O", "8i", 0.1994, 0, 0.3196], ["O", "8i", 0.3245, 0, 0.9551]], "relaxed_in": "r²SCAN", "starting_structure": "a calculated one from the Alexandria database"}, "values": {"electron_mass_mₑ": 2.2, "electron_masses_by_direction_mₑ": {"in the ab plane": 1.8, "along c": 3.4}, "electron_density_of_states_mass_mₑ": 3.6, "effective_density_of_conduction_states_at_300_K_per_cm3": 1.7e+20, "conduction_bottom_at": "zone-boundary point k = (0.5, 0.5, 0)", "distance_to_the_next_conduction_band_eV": 0.84, "hole_mass_mₑ": 3.2, "hole_masses_by_direction_mₑ": {"in the ab plane": 2.7, "along c": 4.8}, "hole_density_of_states_mass_mₑ": 5.0, "effective_density_of_valence_states_at_300_K_per_cm3": 2.8e+20, "valence_top_at": "near k = (0, 0, 0.21)", "distance_to_the_next_valence_band_eV": 0.04}, "ground_state": {"method": "r²SCAN", "program": "dft", "energy_above_hull_meV_per_atom": 100, "magnetic_order": "none"}, "run_times": {"this_property": ["r²SCAN single point with band energies, 3 runs (12 atoms, 4×4×4 k-mesh): from 6 s (bands at 1 k-point) to 13 s (bands at 64 k-points) on 4 vCPUs (AMD EPYC), summing to 31 s.", "r²SCAN single point with band energies, 4 runs (12 atoms, 4×4×4 k-mesh): from 11 s (bands at 250 k-points) to 19 s (bands at 320 k-points) on 16 vCPUs (AMD EPYC), summing to 62 s.", "BoltzTraP2, band interpolation and Boltzmann transport (12 atoms, 8 bands, 573 irreducible k-points): 23 s on 4 vCPUs (AMD EPYC).", "Together these used 20 vCPU-minutes."]}}